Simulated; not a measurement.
{"formula": "InSe", "space_group": "P6_3/mmc", "property": "point defect", "of": {"defect": "F on Se's site"}, "method": {"name": "HSE06 supercell at one k-point, with the atoms held where r²SCAN+rVV10 left them after a search in PBEsol, and corrected for its size", "program": "VASP 6.6.1, with our DFT code for the band gap and the permittivities, and pydefect 0.10.1 for the correction", "known_error": "Twenty donors' levels were 0.13 eV from measured ones on average, but the eight deeper than 0.1 eV were 0.3 off and the worst 1.2."}, "notes": ["Charges from +1 to −1 were calculated, in a supercell of 56 atoms whose images lie 10.6 Å apart. There, at one mean-value k-point, away from Γ, VASP relaxed nine defect structures with PBEsol, and then, with r²SCAN+rVV10, the best at each charge that the defect held. A relaxation stops, often at its first step in the second functional, once it is predicted to gain under 4 meV more in the first or 8 meV in the second, and that gain is counted. One that runs out of steps may have up to 50 meV left. The size correction (after Kumagai and Oba) uses a static permittivity of 7.4 to 10.5 by axis.", "Only the nearest neighbours are listed, so longer bonds may be left out."], "caution": "The crystal's structure or ground state is in some doubt; see the notes after the results.", "structure": {"cell": {"a": 4.017, "c": 16.931}, "sites": [["In", "4f", "1/3", "2/3", 0.1677], ["Se", "4f", "1/3", "2/3", 0.5928]], "relaxed_in": "r²SCAN+rVV10", "starting_structure": "a calculated one from the Materials Project"}, "values": {"host_band_gap_eV": 1.2, "stable_charges": [1, -1], "further_charges_may_be_stable": true, "transition_levels": [{"charges": "+1/-1", "above_valence_band_eV": 0.95, "below_conduction_band_eV": 0.25}]}, "ground_state": {"method": "r²SCAN+rVV10", "program": "our DFT code", "energy_above_hull_meV_per_atom": 0, "magnetic_order": "none"}, "notes_on_the_results": {"notes": ["VASP then ran HSE06 on three of the defect's structures and on the perfect cell, with the atoms held. Those are the states that were stable in r²SCAN or might become so, and the hybrid hasn't tested any other charge. The valence-band top is the perfect cell's highest level, moved by r²SCAN's step from its k-point to the true top, and the gap of 1.2 eV is HSE06's by our DFT code.", "As the Fermi level rises through the gap, the defect's charge goes from +1 to −1. (+1/−1) lies 0.95 eV above the valence-band top and 0.25 eV below the conduction-band bottom. It takes more than one electron at once, but there the charge 0 lies 0.05 eV higher, so near that a negative U isn't shown.", "Counting from the valence-band top, the study from r²SCAN+rVV10's energies, in the same gap, has (+1/−1) at 0.84 eV.", "At a charge of +1, it has 3 In at 2.35 Å, where Se had 3 In at 2.64 Å, and lies 0.9 Å off the site. At a charge of −1, it has 2 In at 2.13 to 2.25 Å, where Se had 3 In at 2.64 Å, and lies 1.0 Å off the site.", "The remaining notes are on the crystal's structure and ground state.", "At its size, the gap in r²SCAN+rVV10 is typically 20 to 40% too narrow, by our tests, and can be under half the real one."]}, "run_times": {"this_property": ["Our DFT code, r²SCAN single point, 2 runs (8 atoms): 5 s (72 k-points) and 9 s (243 k-points) on 4 vCPUs (Intel Xeon 6975P-C).", "Our DFT code, r²SCAN single point with band energies, 3 runs (8 atoms): from 6 s (98 k-points, bands at 4 k-points) to 9 s (128 k-points, bands at 78 k-points) on 4 vCPUs, summing to 23 s.", "Our DFT code, HSE06 single point (8 atoms, 98 k-points): 26 s on 16 vCPUs (AMD EPYC).", "Our DFT code, r²SCAN DFPT Γ-point phonons, permittivity and Born charges with their ground state (8 atoms, 128 k-points, 128-point k-mesh for the density and further k-points of its own for the field's response): 24 s on 16 vCPUs (AMD EPYC).", "pydefect, finite-size charge corrections, 10 runs: 2 to 3 s each on 4 vCPUs (AMD EPYC), summing to 27 s.", "Its runs, timed or not, include those on the perfect crystal, and the semilocal search for the defect's structures."]}}